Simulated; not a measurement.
{"subject": "A step of wet etching: the Si–N bond of Si(NH₂)₃–N(SiH₃)₂, attacked in water by water, helped by F⁻, with 3 further water molecules", "context": "The cluster is a free molecule that stands for one site of silicon nitride, with no lattice to hold it. The etchant is met in ammonium fluoride. Clusters and etchants are crossed systematically, so this needn't be a workable etch, and one step's rate isn't a film's etch rate.", "cluster_smiles": "N[Si:1](N)(N)[N:2]([SiH3])[SiH3]", "etchant_smiles": "[OH2:3].[F-]", "numbered_atoms": "1 is the centre, 2 leaves it, and 3 or an atom like it attacks. Protons on N, O, S and halogens are free to move, so the names are of the starting forms.", "total_charge": -1, "method": {"search": "A learned potential (OrbMol-v2), with a correction for the solvent that we fitted to DFT, searched at random for the complexes, intermediates and saddles, with protons passing directly or by way of the other molecules. It kept only paths on which the named etchant breaks the named bond, though a water may bind the centre too, and which leave the cluster's other bonds whole. So an attack by another of the molecules, on another bond or on a capping group may be faster. Most of that search ran on a quicker network that we taught to copy the potential, which then refined the lowest. All structures are closed shells, so no path by way of radicals, or of the solid's own electrons and holes, was searched.", "structures_and_vibrations": "B3LYP-D4 in PySCF, in a C-PCM continuum of water with SMD's radii (but at least 2 Å for metals), then converged the lowest candidates, followed each saddle downhill to both its ends by relaxations in short steps, and gave the vibrations, by differences of its forces. Its basis is def2-SVP on H to F, and def2-TZVP on heavier atoms without the main groups' f functions, with diffuse functions on N, chalcogens and halogens. Every structure, vibration and energy here is from DFT or beyond. ", "energies": "Final energies are single points by PySCF, in the def2-TZVPD basis with density fitting, in SMD's continuum of water at 25 °C, with SMD18's radii for Br and I and at least 2 Å for each metal. Elements past Kr have def2's scalar-relativistic core potentials, and there is no other relativity, no spin–orbit coupling and no counterpoise correction. The second continuum is C-PCM, with 1.2 times the van der Waals radii (1.32 Å for H, and at least 2.4 Å for metals) and no surface tensions. The values in a vacuum are on the same structures. There most ions with two or more negative charges don't bind their last electrons, which only the basis holds in. CCSD(T) is a composite estimate of its basis limit in a vacuum, with ωB97M-V's solvation energy added: Hartree–Fock in quadruple zeta, MP2's correlation extrapolated from triple and quadruple zeta (both by PySCF), and Psi4's DLPNO-CCSD(T) less its local MP2 in triple zeta, with its normal cut-offs, but for a tight one on pairs and looser ones on triples. The bases are jun-cc-pV(n+d)Z for H, B to F and Al to Cl, cc-pwCVnZ for the d block, and aug-cc-pwCVnZ less its highest diffuse shell for the heavier p block, with core potentials from Cu on. The d block's outer cores and the heavier p block's d shells are correlated, and other cores are frozen. On 14 small reactions of ours, the local approximation was 0.014 eV (0.6% of their mean size) from canonical CCSD(T) on average, and at most 0.04 eV (3%), and bound every complex a little too weakly.", "charges_and_bond_orders": "Charges, Wiberg's bond orders (both in intrinsic atomic orbitals) and frontier levels are ωB97M-V's in SMD. Atoms are numbered by their lines in that point's own structure, and angles are in degrees.", "free_energies": "A free energy adds to each method's energy the zero-point and thermal terms of a rigid rotor and harmonic oscillator, with Grimme's free-rotor entropy for soft modes, at 1 mol/L. Each state is the lowest arrangement that was found for it, with no symmetry number or entropy of conformers, so values are for one bond. Changes of conformer and of hydrogen bonds, the moves of protons away from an intermediate's centre or within the reactants' and products' complexes, and a metal's uptake of water are all taken to be fast.", "barriers_and_rates": "The barrier is the largest rise in free energy along the path, from the separate reactants, their complex, or any intermediate that is reached before that rise's top. B3LYP-D4, with estimated thermal terms, judges which minima off the path are so reached. But where such a minimum seemed deep enough to raise the barrier, and its way in lay within about 30 kJ/mol of that top, ωB97M-V at 25 °C settles it for all methods. Every method's barrier is along the path that is lowest by ωB97M-V, which needn't be its own lowest. Rates are Eyring's, with no tunnelling or recrossing. The continuum is that of pure water at 25 °C at every temperature, which is a rough stand-in for a hot or concentrated bath, and its own entropy is counted in the energy. Bringing molecules together costs a gas's entropy here, so a barrier from the separate reactants probably grows too fast with temperature, by roughly 15 kJ/mol in 100 K, and these rates give no reliable activation energy."}, "known_errors": "These calculations missed their check against measurements, in every method. On 31 measured rates of molecules in water, ωB97M-V's barriers are 13 kJ/mol (17%) off on average, which is over a hundredfold in rate. It orders 49 of 53 clearly different pairs of molecules' rates rightly, but its differences are about as far off as the measured ones are large. Against 19 etch rates of Si, Ge and their compounds, each taken as one site's barrier, it's 27 kJ/mol (30%) off, and orders only 16 of 21 clear pairs rightly, so it doesn't predict selectivities. Its 22 activation energies are 30 kJ/mol (51%) too low on average. No molecule tested an oxidation, fluoride's attack on Si, or any bond of Si or Ge but Si–O, and nothing tested HfO₂, ZrO₂, a low-k film or any III–V compound but AlN. For Si–N bonds, ωB97M-V's barriers are 38 kJ/mol (40%) too low on average against six etch rates of silicon nitride, and they wrongly make it faster than silica in dilute HF. Water's own path also runs in such a bath, so a barrier above water's doesn't mean that this etchant slows the step. In our own tests, three new searches in place of the one, with an earlier and less thorough way of following them up, moved 102 barriers by 4 kJ/mol (6%) on average, 13 of them by over 10, and by at most 26. Converging and vibrating the structures again in a triple-zeta basis on every atom moved 21 smaller cases' barriers by 1.2 kJ/mol (1.4%) on average, and by at most 4. The forces leave out the grid's response. Adding it, on a finer grid, moved 34 structures' free energies by 0.3 kJ/mol on average (0.4% of a typical barrier), and by at most 3.", "separate_reactants": {"about": "The zero of every level is the cluster alone at 1 mol/L, and the etchant together with its waters at 1 mol/L, each in the continuum. The etchant's waters are arranged as in a further search, for forms with fewer hydrogen bonds, whose softer vibrations lower the free energy. ", "cluster": {"centre": "Si2", "centre's_charge": 1.73, "centre's_neighbours": [{"atoms": "Si2–N5", "group": "N(Si)(Si), which leaves", "length_ang": 1.753, "bond_order": 0.69, "charge": -1.33, "hydrogen_bonds_accepted": 0}, {"atoms": "Si2–N1", "group": "NH₂", "length_ang": 1.714, "bond_order": 0.82, "charge": -1.05, "hydrogen_bonds_accepted": 0, "angle_from_the_leaving_atom": 118}, {"atoms": "Si2–N3", "group": "NH₂", "length_ang": 1.719, "bond_order": 0.8, "charge": -1.04, "hydrogen_bonds_accepted": 0, "angle_from_the_leaving_atom": 104}, {"atoms": "Si2–N4", "group": "NH₂", "length_ang": 1.718, "bond_order": 0.8, "charge": -1.04, "hydrogen_bonds_accepted": 0, "angle_from_the_leaving_atom": 104}], "highest_filled_eV": -9.353, "lowest_empty_eV": 0.843}, "etchant_with_its_waters": {"molecules": "F⁻ + 4 H₂O", "highest_filled_eV": -11.175, "imaginary_modes_counted_as_real_per_cm": ["52i", "10i"]}}, "mechanism": "associative: the centre takes a new group, and the bond breaks afterwards", "lowest_path_found": [{"point": "the reactants' complex", "molecules": "Si₃H₁₂N₄ + F⁻ + 4 H₂O", "free_energy_at_25_C_kJ_per_mol": {"ωB97M-V": 44.5, "PBE0-D3(BJ)": 33.9, "r²SCAN-D4": 31.9, "LC-ωPBE-D3(BJ)": 45.9, "ωB97M-V in C-PCM": 46.9}, "energy_without_thermal_terms_by_ωB97M-V_kJ_per_mol": -45.7, "centre": "Si2", "centre's_charge": 1.74, "centre's_neighbours": [{"atoms": "Si2–N5", "group": "N(Si)(Si), which leaves", "length_ang": 1.745, "bond_order": 0.72, "charge": -1.33, "hydrogen_bonds_accepted": 0}, {"atoms": "Si2–N1", "group": "NH₂", "length_ang": 1.73, "bond_order": 0.78, "charge": -1.01, "hydrogen_bonds_accepted": 1, "angle_from_the_leaving_atom": 111}, {"atoms": "Si2–N3", "group": "NH₂", "length_ang": 1.731, "bond_order": 0.78, "charge": -1.01, "hydrogen_bonds_accepted": 1, "angle_from_the_leaving_atom": 114}, {"atoms": "Si2–N4", "group": "NH₂", "length_ang": 1.715, "bond_order": 0.81, "charge": -1.02, "hydrogen_bonds_accepted": 1, "angle_from_the_leaving_atom": 106}]}, {"point": "saddle 1", "what": "Between the two ends of its descents, Si2–O8 forms, H29 moves from O8 to F9 and H32 moves from O12 to N1.", "unstable_mode_per_cm": "1004i", "that_mode_mostly_changes": ["O12–H32", "N1–H32"], "free_energy_at_25_C_kJ_per_mol": {"ωB97M-V": 110.7, "PBE0-D3(BJ)": 99.4, "r²SCAN-D4": 89.8, "LC-ωPBE-D3(BJ)": 106.1, "ωB97M-V in C-PCM": 110.4}, "energy_without_thermal_terms_by_ωB97M-V_kJ_per_mol": 33.8, "centre": "Si2", "centre's_charge": 1.69, "centre's_neighbours": [{"atoms": "Si2–N5", "group": "N(Si)(Si), which leaves", "length_ang": 1.785, "bond_order": 0.65, "charge": -1.33, "hydrogen_bonds_accepted": 0}, {"atoms": "Si2–N1", "group": "NH₃", "length_ang": 1.908, "bond_order": 0.53, "charge": -0.87, "hydrogen_bonds_accepted": 0, "angle_from_the_leaving_atom": 95}, {"atoms": "Si2–N3", "group": "NH₂", "length_ang": 1.768, "bond_order": 0.72, "charge": -0.99, "hydrogen_bonds_accepted": 1, "angle_from_the_leaving_atom": 113}, {"atoms": "Si2–N4", "group": "NH₂", "length_ang": 1.728, "bond_order": 0.82, "charge": -1.03, "hydrogen_bonds_accepted": 0, "angle_from_the_leaving_atom": 121}, {"atoms": "Si2–O8", "group": "OH", "length_ang": 1.869, "bond_order": 0.44, "charge": -0.81, "hydrogen_bonds_accepted": 1, "angle_from_the_leaving_atom": 87}], "other_changing_bonds": [{"atoms": "N1–H32", "length_ang": 1.277, "bond_order": 0.46}, {"atoms": "O8–H29", "length_ang": 1.318, "bond_order": 0.33}, {"atoms": "F9–H29", "length_ang": 1.059, "bond_order": 0.49}, {"atoms": "O12–H32", "length_ang": 1.238, "bond_order": 0.41}]}, {"point": "intermediate 1", "what": "an adduct", "molecules": "Si₃H₁₄N₄O + F⁻ + 3 H₂O", "free_energy_at_25_C_kJ_per_mol": {"ωB97M-V": 24.8, "PBE0-D3(BJ)": 24.8, "r²SCAN-D4": 15.1, "LC-ωPBE-D3(BJ)": 29.0, "ωB97M-V in C-PCM": 22.9}, "energy_without_thermal_terms_by_ωB97M-V_kJ_per_mol": -70.4, "centre": "Si2", "centre's_charge": 1.71, "centre's_neighbours": [{"atoms": "Si2–N5", "group": "N(Si)(Si), which leaves", "length_ang": 1.827, "bond_order": 0.6, "charge": -1.32, "hydrogen_bonds_accepted": 0}, {"atoms": "Si2–N1", "group": "NH₂", "length_ang": 1.755, "bond_order": 0.74, "charge": -1.0, "hydrogen_bonds_accepted": 1, "angle_from_the_leaving_atom": 97}, {"atoms": "Si2–N3", "group": "NH₂", "length_ang": 1.727, "bond_order": 0.81, "charge": -1.03, "hydrogen_bonds_accepted": 0, "angle_from_the_leaving_atom": 96}, {"atoms": "Si2–N4", "group": "NH₃", "length_ang": 2.155, "bond_order": 0.33, "charge": -0.77, "hydrogen_bonds_accepted": 0, "angle_from_the_leaving_atom": 178}, {"atoms": "Si2–O12", "group": "OH", "length_ang": 1.682, "bond_order": 0.67, "charge": -0.9, "hydrogen_bonds_accepted": 1, "angle_from_the_leaving_atom": 93}]}, {"point": "saddle 2", "what": "Between the two ends of its descents, Si2–N5 breaks, H28 moves from O10 to N5 and H30 moves from O8 to O10.", "unstable_mode_per_cm": "153i", "that_mode_mostly_changes": ["O10–H28"], "free_energy_at_25_C_kJ_per_mol": {"ωB97M-V": 108.9, "PBE0-D3(BJ)": 100.6, "r²SCAN-D4": 90.0, "LC-ωPBE-D3(BJ)": 105.0, "ωB97M-V in C-PCM": 116.1}, "energy_without_thermal_terms_by_ωB97M-V_kJ_per_mol": 14.2, "centre": "Si2", "centre's_charge": 1.72, "centre's_neighbours": [{"atoms": "Si2–N5", "group": "NH(Si)(Si), which leaves", "length_ang": 2.066, "bond_order": 0.39, "charge": -1.16, "hydrogen_bonds_accepted": 0}, {"atoms": "Si2–N1", "group": "NH₂", "length_ang": 1.729, "bond_order": 0.79, "charge": -1.03, "hydrogen_bonds_accepted": 0, "angle_from_the_leaving_atom": 90}, {"atoms": "Si2–N3", "group": "NH₃", "length_ang": 1.956, "bond_order": 0.46, "charge": -0.78, "hydrogen_bonds_accepted": 0, "angle_from_the_leaving_atom": 177}, {"atoms": "Si2–N4", "group": "NH₂", "length_ang": 1.74, "bond_order": 0.77, "charge": -1.01, "hydrogen_bonds_accepted": 1, "angle_from_the_leaving_atom": 89}, {"atoms": "Si2–O8", "group": "OH", "length_ang": 1.664, "bond_order": 0.72, "charge": -0.92, "hydrogen_bonds_accepted": 1, "angle_from_the_leaving_atom": 89}], "other_changing_bonds": [{"atoms": "N5–H28", "length_ang": 1.133, "bond_order": 0.61}, {"atoms": "O8–H30", "length_ang": 1.02, "bond_order": 0.66}, {"atoms": "O10–H28", "length_ang": 1.469, "bond_order": 0.24}, {"atoms": "O10–H30", "length_ang": 1.587, "bond_order": 0.18}]}, {"point": "the products' complex", "molecules": "SiH₉N₃O₂ + Si₂H₇N + F⁻ + 2 H₂O", "free_energy_at_25_C_kJ_per_mol": {"ωB97M-V": 0.9, "PBE0-D3(BJ)": 0.5, "r²SCAN-D4": -16.8, "LC-ωPBE-D3(BJ)": 4.7, "ωB97M-V in C-PCM": 9.8}, "energy_without_thermal_terms_by_ωB97M-V_kJ_per_mol": -90.4, "centre": "Si2", "centre's_charge": 1.74, "centre's_neighbours": [{"atoms": "Si2–N5", "group": "NH(Si)(Si), which leaves", "length_ang": 3.647, "bond_order": 0, "charge": -1.21, "hydrogen_bonds_accepted": 0}, {"atoms": "Si2–N1", "group": "NH₃", "length_ang": 2.009, "bond_order": 0.39, "charge": -0.76, "hydrogen_bonds_accepted": 0}, {"atoms": "Si2–N3", "group": "NH₃", "length_ang": 2.035, "bond_order": 0.39, "charge": -0.76, "hydrogen_bonds_accepted": 0}, {"atoms": "Si2–N4", "group": "NH₂", "length_ang": 1.734, "bond_order": 0.79, "charge": -1.05, "hydrogen_bonds_accepted": 0}, {"atoms": "Si2–O8", "group": "O", "length_ang": 1.605, "bond_order": 0.91, "charge": -1.14, "hydrogen_bonds_accepted": 2}, {"atoms": "Si2–O10", "group": "OH", "length_ang": 1.681, "bond_order": 0.69, "charge": -0.97, "hydrogen_bonds_accepted": 0}], "imaginary_modes_counted_as_real_per_cm": ["29i"]}], "barrier": {"at_25_C_kJ_per_mol": {"ωB97M-V": 110.7, "PBE0-D3(BJ)": 100.6, "r²SCAN-D4": 90.0, "LC-ωPBE-D3(BJ)": 106.1, "ωB97M-V in C-PCM": 116.1}, "range_over_the_methods_kJ_per_mol": 26.1, "that_range_as_percent_of_ωB97M-V's_barrier": 24, "by_ωB97M-V_it_runs": "from the separate reactants to saddle 1", "its_parts_by_ωB97M-V_kJ_per_mol": {"energy_in_a_vacuum": -5.8, "the_continuum": 39.5, "zero_point_energy": 5.1, "thermal_enthalpy": -10.1, "minus_T_times_entropy": 81.9}, "the_same_rise_by_the_structures'_B3LYP-D4_kJ_per_mol": 116.5}, "rates": [{"celsius": 25, "barrier_by_ωB97M-V_kJ_per_mol": 110.7, "log10_of_the_rate_per_second_with_1_mol_per_L_of_etchant": {"ωB97M-V": -6.6, "PBE0-D3(BJ)": -4.8, "r²SCAN-D4": -3.0, "LC-ωPBE-D3(BJ)": -5.8, "ωB97M-V in C-PCM": -7.6}, "log10_of_the_dilute_rate_constant_from_the_separate_reactants_by_ωB97M-V_L_per_mol_s": -6.6}, {"celsius": 80, "barrier_by_ωB97M-V_kJ_per_mol": 125.0, "log10_of_the_rate_per_second_with_1_mol_per_L_of_etchant": {"ωB97M-V": -5.6, "PBE0-D3(BJ)": -4.2, "r²SCAN-D4": -2.7, "LC-ωPBE-D3(BJ)": -5.0, "ωB97M-V in C-PCM": -6.5}}], "other_minima": [{"point": "intermediate 2", "what": "an adduct", "molecules": "Si₃H₁₄N₄O + F⁻ + 3 H₂O", "free_energy_at_25_C_kJ_per_mol": {"ωB97M-V": 29.0, "PBE0-D3(BJ)": 23.6, "r²SCAN-D4": 13.6, "LC-ωPBE-D3(BJ)": 26.6, "ωB97M-V in C-PCM": 37.5}, "energy_without_thermal_terms_by_ωB97M-V_kJ_per_mol": -72.4, "centre": "Si2", "centre's_charge": 1.7, "centre's_neighbours": [{"atoms": "Si2–N5", "group": "N(Si)(Si), which leaves", "length_ang": 1.781, "bond_order": 0.62, "charge": -1.34, "hydrogen_bonds_accepted": 0}, {"atoms": "Si2–N1", "group": "NH₃", "length_ang": 2.056, "bond_order": 0.37, "charge": -0.76, "hydrogen_bonds_accepted": 0, "angle_from_the_leaving_atom": 90}, {"atoms": "Si2–N3", "group": "NH₃", "length_ang": 1.992, "bond_order": 0.42, "charge": -0.77, "hydrogen_bonds_accepted": 0, "angle_from_the_leaving_atom": 92}, {"atoms": "Si2–N4", "group": "NH₂", "length_ang": 1.724, "bond_order": 0.81, "charge": -1.03, "hydrogen_bonds_accepted": 0, "angle_from_the_leaving_atom": 114}, {"atoms": "Si2–O8", "group": "O", "length_ang": 1.604, "bond_order": 0.92, "charge": -1.09, "hydrogen_bonds_accepted": 2, "angle_from_the_leaving_atom": 116}]}], "net_reaction": {"about": "That bond's reaction with the neutral reagent, between separate molecules in the continuum with no explicit water, each at 1 mol/L but for water, which is pure. Against eight measured equilibria, ωB97M-V's net reactions are 28 kJ/mol (109%) too favourable for the four in which HF replaces a borate's OH, and 6 (47%) off on average for the rest.", "smiles": "N[Si](N)(N)N([SiH3])[SiH3] + O >> N[Si](N)(N)O + [SiH3]N[SiH3]", "free_energy_at_25_C_kJ_per_mol": {"ωB97M-V": -39.8, "PBE0-D3(BJ)": -35.9, "r²SCAN-D4": -43.0, "LC-ωPBE-D3(BJ)": -33.3, "CCSD(T)": -39.8, "ωB97M-V in C-PCM": -43.4}, "energy_without_thermal_terms_by_ωB97M-V_kJ_per_mol": -16.6}, "other_saddles_or_held_points": {"about": "These are the structures' own B3LYP-D4 energies, with no thermal terms, above the reactants' complex. None is on the paths above.", "list": [{"between": ["an adduct", "a side reaction's product"], "is_a_saddle": true, "energy_kJ_per_mol": 3.3, "changing_bonds_ang": ["Si–O 2.64", "O–H 1.22", "O–H 1.21"]}, {"between": ["an adduct", "an adduct"], "is_a_saddle": true, "energy_kJ_per_mol": 6.7, "changing_bonds_ang": ["N–H 1.28", "O–H 1.24"]}, {"between": ["intermediate 1", "an adduct"], "is_a_saddle": true, "energy_kJ_per_mol": 23.3, "changing_bonds_ang": ["N–H 1.27", "O–H 1.25"]}, {"between": ["intermediate 2", "an adduct"], "is_a_saddle": true, "energy_kJ_per_mol": 26.1, "changing_bonds_ang": ["O–H 0.97", "O–H 1.05", "O–H 1.46"]}, {"between": ["intermediate 2", "intermediate 1"], "is_a_saddle": true, "energy_kJ_per_mol": 35.5, "changing_bonds_ang": ["N–H 1.29", "O–H 1.22"]}, {"between": ["an adduct", "a side reaction's product"], "is_a_saddle": true, "energy_kJ_per_mol": 50.1, "changing_bonds_ang": ["Si–O 2.32", "N–Si 2.83"]}, {"between": ["the products' complex", "an adduct"], "is_a_saddle": true, "energy_kJ_per_mol": 56.2, "changing_bonds_ang": ["Si–N 2.79"]}, {"between": ["intermediate 2", "a side reaction's product"], "is_a_saddle": true, "energy_kJ_per_mol": 60.5, "changing_bonds_ang": ["Si–O 2.23", "N–Si 2.81", "O–H 1.03", "O–H 1.54"]}, {"between": ["the products' complex", "an adduct"], "is_a_saddle": true, "energy_kJ_per_mol": 73.9, "changing_bonds_ang": ["Si–N 2.58"]}, {"between": ["the products' complex", "intermediate 2"], "is_a_saddle": true, "energy_kJ_per_mol": 82.9, "changing_bonds_ang": ["Si–N 2.61", "N–H 1.88"]}]}, "starts_in_the_search": 9366, "series": ["Si–N(SiH₃)₂, with NH₂ or OH on the centre, in which what changes is the number of OH groups on the centre", "Si–N(SiH₃)₂, with NH₂ or F on the centre, in which what changes is the number of F groups on the centre", "Si(NH₂)₃ bound to N, in which what changes is the group that leaves", "Si(NH₂)₃ bound to SiH₃ through a bridge, in which what changes is the bridge", "Si(NH₂)₃–N(SiH₃)₂ with each etchant"], "structures_ang": {"the separate cluster": ["N 1.807 -1.118 0.863", "Si 0.476 -0.040 0.820", "N 1.180 1.517 1.002", "N -0.638 -0.689 1.956", "N -0.447 0.081 -0.665", "Si -1.771 -1.019 -0.920", "Si 0.114 1.170 -1.901", "H 1.645 -2.122 0.871", "H 2.655 -0.896 0.346", "H 0.599 2.352 0.958", "H 1.931 1.647 1.678", "H -1.552 -0.261 2.090", "H -0.289 -1.055 2.839", "H -2.937 -0.713 -0.053", "H -2.219 -0.906 -2.331", "H -1.373 -2.428 -0.673", "H -0.627 0.890 -3.157", "H -0.118 2.595 -1.552", "H 1.563 0.993 -2.170"], "the reactants' complex": ["N -0.163 -1.792 1.060", "Si -0.641 -0.292 0.344", "N 0.125 0.919 1.314", "N -0.084 -0.117 -1.270", "N -2.379 -0.154 0.273", "Si -3.126 1.277 -0.382", "Si -3.382 -1.458 0.838", "O 1.009 2.553 -1.769", "F 3.433 1.642 -1.313", "O 2.929 -0.853 -1.967", "O 2.728 -1.815 0.727", "O 2.980 0.921 1.160", "H -0.263 -1.908 2.069", "H -0.440 -2.657 0.596", "H -0.015 0.833 2.322", "H -0.071 1.886 1.051", "H -0.705 -0.439 -2.012", "H 0.879 -0.382 -1.494", "H -2.102 2.343 -0.485", "H -4.228 1.744 0.496", "H -3.695 1.037 -1.734", "H -3.222 -1.700 2.294", "H -3.095 -2.729 0.127", "H -4.793 -1.078 0.573", "H 1.944 2.254 -1.611", "H 0.488 1.733 -1.623", "H 2.889 -1.293 -1.092", "H 3.147 0.093 -1.752", "H 2.929 -0.877 0.962", "H 1.749 -1.872 0.850", "H 1.991 0.952 1.215", "H 3.184 1.230 0.234"], "saddle 1": ["N 0.997 -1.210 -0.203", "Si -0.696 -0.338 -0.317", "N 0.032 0.858 -1.396", "N -1.422 -1.827 -0.809", "N -0.713 0.182 1.391", "Si -0.100 -0.811 2.661", "Si -1.360 1.737 1.799", "O -2.349 0.517 -0.489", "F -4.318 -0.391 0.485", "O 2.101 2.097 -0.044", "O 3.748 0.563 -1.842", "O 2.158 -1.568 -2.402", "H 0.973 -2.114 0.271", "H 1.691 -0.647 0.293", "H -0.581 1.534 -1.849", "H 0.681 0.491 -2.091", "H -2.415 -1.930 -0.989", "H -0.919 -2.705 -0.882", "H -0.795 -0.479 3.933", "H -0.331 -2.250 2.375", "H 1.360 -0.640 2.906", "H -2.819 1.758 2.082", "H -0.695 2.180 3.059", "H -1.064 2.766 0.775", "H -2.578 0.770 -1.395", "H 3.157 -0.200 -2.090", "H 1.284 1.702 -0.476", "H 2.118 1.715 0.846", "H -3.433 0.008 0.061", "H 3.226 1.084 -1.197", "H 1.525 -1.434 -3.123", "H 1.538 -1.419 -1.341"], "intermediate 1": ["N 0.316 1.666 1.168", "Si -0.374 0.637 -0.075", "N -2.008 0.782 -0.615", "N -1.216 -0.430 1.598", "N 0.376 1.498 -1.501", "Si -0.258 3.002 -2.040", "Si 1.723 0.741 -2.265", "O -1.129 -2.978 -1.058", "F 1.245 -2.097 1.741", "O -0.410 -4.052 1.451", "O 2.475 0.187 2.335", "O 0.473 -0.786 -0.369", "H -0.201 1.817 2.033", "H 0.690 2.556 0.848", "H -2.811 0.391 -0.131", "H -2.221 0.974 -1.589", "H -0.467 -0.868 2.144", "H -1.782 0.135 2.236", "H 0.762 3.775 -2.798", "H -1.438 2.862 -2.943", "H -0.703 3.842 -0.896", "H 1.405 -0.506 -3.011", "H 2.857 0.449 -1.349", "H 2.255 1.689 -3.290", "H -1.811 -1.197 1.273", "H -0.967 -3.442 -0.206", "H 0.238 -3.307 1.618", "H -1.101 -3.941 2.121", "H 1.787 0.769 1.922", "H 2.105 -0.716 2.179", "H 0.797 -1.302 0.420", "H -0.606 -2.153 -0.952"], "saddle 2": ["N -0.635 -2.202 0.391", "Si 0.019 -0.602 0.353", "N 1.493 -1.083 1.546", "N -0.469 0.628 1.483", "N -1.503 -0.005 -0.909", "Si -3.097 -0.725 -0.603", "Si -1.561 1.747 -1.232", "O 1.119 -0.241 -0.842", "F 3.299 0.948 1.995", "O -0.198 -0.699 -3.018", "O 3.795 0.420 -0.529", "O 1.529 2.781 1.409", "H -1.056 -2.615 -0.436", "H -0.160 -2.927 0.923", "H 2.066 -1.817 1.120", "H 1.180 -1.452 2.450", "H -1.436 0.945 1.501", "H -0.145 0.550 2.445", "H -4.119 0.105 -1.293", "H -3.143 -2.093 -1.161", "H -3.398 -0.722 0.845", "H -2.231 1.962 -2.536", "H -2.361 2.405 -0.173", "H -0.198 2.308 -1.276", "H 0.749 2.190 1.323", "H 3.714 0.653 0.433", "H -0.191 -1.649 -3.203", "H -1.078 -0.410 -1.878", "H 2.146 -0.289 1.751", "H 0.746 -0.413 -1.776", "H 2.251 2.139 1.650", "H 2.872 0.162 -0.752"], "the products' complex": ["N 1.616 2.985 0.230", "Si 0.405 1.440 -0.201", "N -0.889 0.006 -0.842", "N 1.240 1.274 -1.712", "N 1.243 -2.034 0.529", "Si 2.429 -2.278 -0.691", "Si 0.291 -3.168 1.401", "O 0.777 0.637 1.138", "F -3.007 1.224 0.708", "O -0.870 2.533 -0.125", "O -1.407 0.134 2.581", "O -4.508 0.589 -1.299", "H 1.563 3.761 -0.436", "H 1.362 3.362 1.146", "H -0.485 -0.931 -0.753", "H -1.732 0.040 -0.256", "H 1.100 0.469 -2.316", "H 2.164 1.670 -1.859", "H 2.903 -3.686 -0.643", "H 3.584 -1.365 -0.488", "H 1.922 -2.031 -2.071", "H -1.157 -3.085 1.062", "H 0.398 -2.958 2.870", "H 0.759 -4.540 1.076", "H 1.090 -1.024 0.794", "H -0.555 0.303 2.077", "H -3.889 0.378 -2.013", "H -1.729 2.126 0.158", "H -1.200 0.120 -1.810", "H 2.599 2.706 0.292", "H -2.091 0.506 1.977", "H -3.927 0.836 -0.524"], "intermediate 2": ["N 1.205 2.229 -1.045", "Si 0.463 0.619 -0.004", "N -0.142 -0.902 1.131", "N 1.722 0.901 1.139", "N -1.034 1.529 0.314", "Si -2.334 1.374 -0.810", "Si -1.086 2.522 1.727", "O 0.468 -0.263 -1.344", "F 1.706 -2.984 1.121", "O 2.547 -2.007 -1.183", "O -1.033 -2.299 -1.862", "O -0.204 -4.302 -0.091", "H 2.138 2.039 -1.421", "H 0.603 2.416 -1.850", "H -0.361 -0.640 2.096", "H -0.996 -1.307 0.741", "H 1.921 0.277 1.914", "H 2.455 1.593 1.022", "H -2.826 -0.027 -0.912", "H -1.942 1.798 -2.181", "H -3.471 2.225 -0.375", "H -2.422 3.164 1.826", "H -0.063 3.602 1.695", "H -0.862 1.739 2.971", "H -0.531 -3.619 -0.720", "H -1.944 -2.022 -1.690", "H 2.305 -2.419 -0.313", "H 1.818 -1.342 -1.312", "H 0.560 -1.673 1.169", "H -0.463 -1.482 -1.635", "H 0.534 -3.842 0.394", "H 1.267 3.103 -0.513"]}, "run_times": ["search by a learned potential (OrbMol-v2) plus a model of solvation (32 atoms): 961 s on 32 vCPUs (AMD EPYC).", "convergence of saddles, with the descents to their ends, by B3LYP-D4 in C-PCM water, in PySCF, 25 runs (32 atoms): 91 to 2,430 s each on 16 vCPUs (AMD EPYC, Intel Xeon).", "relaxation of the lowest candidates by B3LYP-D4 in C-PCM water, in PySCF, 5 runs (32 atoms): 266 to 655 s each on 16 vCPUs (AMD EPYC, Intel Xeon).", "vibrations by B3LYP-D4 in C-PCM water, in PySCF, 6 runs (32 atoms): 639 to 1,005 s each on 32 vCPUs (AMD EPYC, Intel Xeon).", "search by a learned potential (OrbMol-v2) plus a model of solvation, 3 runs (12 to 19 atoms): 99 to 417 s each on 16 vCPUs (AMD EPYC).", "relaxation of the lowest candidates by B3LYP-D4 in C-PCM water, in PySCF (19 atoms): 196 s on 8 vCPUs (AMD EPYC).", "vibrations by B3LYP-D4 in C-PCM water, in PySCF (19 atoms): 234 s on 16 vCPUs (AMD EPYC).", "relaxation of the lowest candidates by B3LYP-D4 in C-PCM water, in PySCF, 4 runs (3 to 13 atoms): 17 to 146 s each on 4 vCPUs (AMD EPYC).", "vibrations by B3LYP-D4 in C-PCM water, in PySCF, 4 runs (3 to 13 atoms): 7 to 191 s each on 4 vCPUs (AMD EPYC).", "search by a learned potential (OrbMol-v2) plus a model of solvation, 2 runs (3 to 10 atoms): 10 to 133 s each on 4 vCPUs (AMD EPYC).", "def2-TZVPD single points in PySCF, in four functionals in SMD water, and in ωB97M-V also in C-PCM and a vacuum, 6 runs (32 atoms): 600 to 889 s each on 8 vCPUs (AMD EPYC, Intel Xeon).", "def2-TZVPD single points in PySCF, in four functionals in SMD water, and in ωB97M-V also in C-PCM and a vacuum, 5 runs (3 to 19 atoms): 18 to 182 s each on 4 vCPUs (AMD EPYC)."]}